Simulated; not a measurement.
{"property": "capture of carriers at a defect's level", "host": "β-Si₃N₄", "formula": "Si3N4", "space_group": "P6_3/m", "defect": "Ge on a site of N", "symbol": "Ge_N", "level": "(+2/+1)", "lies_on": "site 1 of N's 2 kinds (3 Si at a mean 1.73 Å in the crystal)", "series": ["Capture at the levels of Ge_N in β-Si₃N₄", "Capture at the (+2/+1) level of Ge_N in β-Si₃N₄, alone and with a neighbouring defect", "Capture at the (+2/+1) level of defects on a site of N in β-Si₃N₄", "Capture at the (+2/+1) level of Ge on an anion's site, in several hosts"], "method": "Every value is calculated by DFT, and not measured, in our plane-wave PAW DFT code. Each is under its method's name: the screened hybrid HSE06; DD-r²SCAN, which is r²SCAN with a share of 1/ε∞ = 0.248 of unscreened exact exchange; the middle-range hybrid HISS; or plain r²SCAN, whose gap is too narrow. The cell has 168 sites, on r²SCAN's lattice, with one mean-value k-point and smooth cutoffs centred on 480 eV (HSE06 and HISS) and 510 eV (DD-r²SCAN and r²SCAN). Each charge's start came from a search of many sites, shapes and spins in r²SCAN and HSE06. HSE06 relaxed those starts. To find two states that a downhill path joins, one charge's structure is then given the other charge and relaxed. Each method relaxed both states at those spins, and followed each along the line through the minima, with closed shells kept unpolarised. Lower electronic states were searched for at both minima's structures, and not at the other points. The points take a looser SCF tolerance than the default, which moved a test's energy by under 0.2 meV. Where the carrier leaves its orbital on the defect, the difference of the two curves is extended as a straight line. Levels have Kumagai and Oba's correction (Phys. Rev. B 89, 195205), and count from that method's own band edges. The ions beyond the cell are added, as a second vibration that a point charge displaces, to the relaxation energies, Huang–Rhys factors, light, barriers and cross-sections. Cross-sections follow Alkauskas, Yan and Van de Walle (Phys. Rev. B 90, 075202), on each method's anharmonic curves. All take HSE06's electron–phonon coupling with the bands within 26 meV of the edge, uncorrected for the cell's charge, and a point charge's Sommerfeld factor at HSE06's harmonic mean mass. That analysis is by our own code. There is no spin–orbit coupling, dispersion term, vibrational entropy or narrowing of the gap by vibrations.", "lab_check": {"result": "This kind missed most of the marks that were set before it was compared with measurements. Only its levels passed. The figures are HSE06's, mostly for Si, Ge and GaN, and no gate oxide or silicon nitride was checked.", "levels": "Passed in HSE06 and DD-r²SCAN, and missed in the other two. 55 of 57 were found, and missed by 0.13 eV on average (10% of the gap), and by up to 0.67. DD-r²SCAN's missed by 0.13, HISS's by 0.18 and r²SCAN's by 0.28. Differences within a host missed by 0.14 eV, which is 90% of their mean size, though those over 0.2 eV had the right sign in 93% of pairs. The only three in oxides (Ga₂O₃ and ZnO) were all about 0.4 eV too shallow (34 to 71% of their depth). HSE06's gaps of GaN and AlN are 8% too narrow, and the other hybrids' 5 to 16% too wide. Oxides' gaps may be further off.", "relaxation_energies": "Missed. 20 were too large by 0.17 eV on average (53% of the measured mean), as an offset and not a factor, and the other hybrids' were larger still. In GaN about 0.07 eV of that comes from how the measured ones are defined. Changes within a host were good to 28%, and those over 0.1 eV had the right sign in 96% of pairs. Ten phonon energies were 37% too low, largely as they leave out the ions beyond the cell.", "light": "Missed. All 16 energies were too low, by 0.45 eV on average (17%; DD-r²SCAN's missed by 12% and HISS's by 11%) and by up to 1.3 in ZnO, though changes over 0.2 eV within a host all had the right sign. Ten widths in GaN were within 11% on average, but their order was unreliable.", "cross_sections": "Missed badly. 30 of 44 got a value. The 16 that release under three times their relaxation energy were off by a median factor of 10, and by up to 10⁵. The other 14 were off by a median factor of about 6,000, and by up to 10¹⁰ or more, nearly all too low, as were all 7 at attractive centres.", "barriers": "Missed. The cross-sections' own had a value for only 11, which missed by 0.02 eV on average, or as much as their size. Of the 16 classical barriers on the curves, 8 were under 0.1 eV, and the rest were 0.12 to 2.3 eV. So a high barrier or a small cross-section here doesn't show that the real capture is slow."}, "known_error": "A random sample, of 69 levels of 25 defects, was repeated in HSE06 in a cell about twice as large, at one k-point. In gaps over 2 eV the levels moved by 0.3% of the gap on average, the relaxation energies by 1.5% of their mean and the barriers by 5% of theirs. In narrower gaps those were 1.3%, 7% and 27%, the last mostly in a few cases. Cross-sections typically moved under twofold, but at worst by over 10⁵ (in Ge). By the later, fuller set of those repeats, about one in nine distances between the minima, and one in seven Huang–Rhys factors, moved by 10% or more. Searching 26 crossings in all coordinates changed their barriers by about 20% of their mean, and lowered 5 by over 0.1 eV. In a small cell, VASP's HSE06 repeated 172 sums of the two relaxation energies to 0.3% of their mean in the wider gaps, and to 0.5% in the narrower. In one more it ended in another electronic state, and was 55% higher. A barrier that rests on an extended curve is rough. Searching 47 defects again, with three times the random moves, found a state that was over 0.1 eV lower at 5 of their 154 stable charges (3%), all in oxides.", "definitions": "Q is the mass-weighted distance along the straight line from the higher charge's minimum (x = 0) to the lower's (x = 1). A charge's relaxation energy is its energy at the other's structure above its own minimum. Its phonon energy is from the cell's curvature along Q about that minimum, and its Huang–Rhys factor counts the phonons in its relaxation. A barrier on the curves is the least classical energy at which the two states meet, with the carrier at its band's edge. Tunnelling or a crossing off the line can make a real activation energy far lower, and a repulsive centre's field adds to it. Marcus's is (released − λ)²/4λ, for the mean relaxation energy λ, where the two are within twofold. A capture is inverted if it releases more than the final charge's relaxation energy. Light's energies are vertical ones, between the level and that band's edge. They're given where they lie in the gap and both charges keep the carrier on the defect, and don't show that it glows. A width is at half height, for a Gaussian. It takes one vibration along the line for all those in the cell, and so is narrower than they would give wherever soft and stiff ones both take part. A cross-section is for direct capture by many phonons alone, into one final structure, and is the coefficient over √(3kT/m), with the density-of-states mass. It leaves out capture through excited or hydrogen-like states, other vibrations, Auger capture and light, so a real one can be far larger. The carrier is taken to be in its band, though many oxides trap holes by themselves. A host's atom between the sites, with an empty site beside it, has sometimes just swung aside by about 1 Å, with its bonds whole. A small v is a vacancy.", "notes_with_values_in_HSE06_unless_they_name_another_method": ["Some of these results are doubtful; see the notes after them."], "band_gap_eV": {"HSE06": 5.77, "DD-r²SCAN": 6.95, "HISS": 6.62, "r²SCAN": 4.99}, "level_above_valence_band_eV": {"HSE06": 0.28, "DD-r²SCAN": 0.78, "HISS": 0.62, "r²SCAN": -0.2}, "distance_between_the_minima_u½Å": {"HSE06": 1.27, "DD-r²SCAN": 1.31, "HISS": 1.34, "r²SCAN": 1.19}, "longest_move_of_an_atom_Å": {"HSE06": 0.11, "DD-r²SCAN": 0.12, "HISS": 0.12, "r²SCAN": 0.09}, "part_of_each_relaxation_energy_from_ions_beyond_the_cell_eV": 0.21, "states": [{"charge": 2, "net_spin_μB": 1, "structure_in_HSE06": "One Ge lies 0.48 Å from a 3-fold site of N, with 1 N at 2.07 Å and 3 Si at 2.23 to 2.35 Å.", "relaxation_is_a_rough_one_from_an_extended_curve_in": "r²SCAN", "relaxation_energy_eV": {"HSE06": 0.73, "DD-r²SCAN": 0.79, "HISS": 0.84, "r²SCAN": 0.61}, "phonon_energy_meV": {"HSE06": 52, "DD-r²SCAN": 53, "HISS": 54, "r²SCAN": 50}, "Huang_Rhys_factor": {"HSE06": 12.0, "DD-r²SCAN": 13.0, "HISS": 13.0, "r²SCAN": 9.7}}, {"charge": 1, "net_spin_μB": 0, "structure_in_HSE06": "One Ge lies 0.41 Å from a 3-fold site of N, with 1 N at 2.13 Å and 3 Si at 2.20 Å.", "relaxation_energy_eV": {"HSE06": 0.89, "DD-r²SCAN": 0.96, "HISS": 1.0, "r²SCAN": 0.78}, "phonon_energy_meV": {"HSE06": 61, "DD-r²SCAN": 63, "HISS": 64, "r²SCAN": 60}, "Huang_Rhys_factor": {"HSE06": 13.0, "DD-r²SCAN": 14.0, "HISS": 14.0, "r²SCAN": 11.0}}], "electron_capture": {"reaction": "Ge_N(+2) + e⁻ → Ge_N(+1)", "centre": "attractive", "energy_released_eV": {"HSE06": 5.49, "DD-r²SCAN": 6.17, "HISS": 6.0, "r²SCAN": 5.19}, "barrier_on_the_curves_eV": {"HSE06": "over 2.5", "DD-r²SCAN": "over 2.5", "HISS": "over 2.5", "r²SCAN": "over 2.5"}, "Marcus's_barrier_eV": {"HSE06": "over 2.5", "DD-r²SCAN": "over 2.5", "HISS": "over 2.5", "r²SCAN": "over 2.5"}, "emitted_light_eV": {"HSE06": 4.6, "DD-r²SCAN": 5.21, "HISS": 5.0, "r²SCAN": 4.41}, "its_width_at_0_K_eV": {"HSE06": 0.62, "DD-r²SCAN": 0.65, "HISS": 0.66, "r²SCAN": 0.59}, "doubts_on_the_cross_section": "In HSE06 the capture releases over three times its relaxation energy, where one vibration gives far too little, and other routes usually take over. The coupling is that of one of several orbitals of nearly the same energy, so the carrier's own may differ. An attractive centre often captures much faster through its hydrogen-like states.", "direct_multiphonon_cross_section_at_300_K_cm²": {"HSE06": "under 1e-24", "DD-r²SCAN": "under 1e-24", "HISS": "under 1e-24", "r²SCAN": "under 1e-24"}, "in_HSE06": {"coupling_eV_per_u½Å": 0.0047, "coupling_taken_at": "Ge_N(+1)", "Sommerfeld_factor_at_300_K": 29.0}}, "hole_capture": {"reaction": "Ge_N(+1) + h⁺ → Ge_N(+2)", "centre": "repulsive", "energy_released_eV": {"HSE06": 0.28, "DD-r²SCAN": 0.78, "HISS": 0.62, "r²SCAN": -0.2}, "barrier_on_the_curves_eV": {"HSE06": 0.08, "DD-r²SCAN": 0.0, "HISS": 0.02}, "Marcus's_barrier_eV": {"HSE06": 0.09, "DD-r²SCAN": 0.0, "HISS": 0.02, "r²SCAN": 0.29}, "absorbed_light_that_frees_the_carrier_eV": {"HSE06": 1.16, "DD-r²SCAN": 1.74, "HISS": 1.62, "r²SCAN": 0.58}, "direct_multiphonon_cross_section_at_300_K_cm²": {"HSE06": 8.3e-23, "DD-r²SCAN": 1.1e-21, "HISS": 6.5e-22, "r²SCAN": "under 1e-24"}, "its_range_among_the_hybrids_in_decades": 1.1, "in_HSE06": {"coupling_eV_per_u½Å": 0.0012, "coupling_taken_at": "Ge_N(+2)", "Sommerfeld_factor_at_300_K": 0.00019, "coefficient_at_300_K_cm³_per_s": 9.7e-16, "cross_section_cm²": {"150 K": 5e-24, "450 K": 3.5e-22}, "its_activation_energy_near_300_K_eV": 0.1}}, "agreement_between_methods": {"the_level_lies": {"in the gap's lower half": "HSE06, DD-r²SCAN and HISS", "outside the gap": "r²SCAN"}, "the_lower_barrier_on_the_curves_is": {"the hole's": "HSE06, DD-r²SCAN, HISS and r²SCAN"}, "the_electron's_capture_is": {"inverted": "HSE06, DD-r²SCAN, HISS and r²SCAN"}, "the_hole's_capture_is": {"not inverted": "HSE06, DD-r²SCAN, HISS and r²SCAN"}, "range_of_λ_among_the_hybrids_as_percent_of_its_mean": 13}, "atoms_in_HSE06": {"orbital_that_takes_the_carrier": "By Löwdin's projections at x = 0.5 and one k-point, which can make like atoms differ, it has 35% on Ge1 (mostly p), 10% on N4 (mostly p), 9% on Si3 (mostly p), 9% on N2 (mostly p) and 8% on N3 (mostly p), and 2% on the half of the atoms that is furthest from the defect.", "bonds_and_near_distances_that_change_most_Å_from_+2_to_+1": ["Si3–Ge1 2.353 → 2.200", "N1–Ge1 2.071 → 2.133", "Si4–N2 1.752 → 1.716", "Si2–Ge1 2.236 → 2.200", "Si3–N5 1.678 → 1.710", "Ge1–Si1 2.231 → 2.200"], "columns": "atom | place at x = 0, in Å from the defect's middle | move to x = 1, in Å | moments at x = 0 and 1, in μB | Bader charges likewise", "nearest_atoms": ["Ge1 | 0.00 0.00 0.00 | 0.02 0.02 -0.06 | 0.31 0.00 | -0.62 -1.17", "N1 | 0.01 0.03 2.07 | 0.01 0.00 0.00 | 0.00 0.00 | -2.22 -2.23", "Si1 | -0.15 -2.18 -0.46 | -0.03 0.04 0.01 | 0.04 0.00 | 3.01 2.99", "Si2 | -1.74 1.33 -0.46 | 0.00 -0.06 0.00 | 0.04 0.00 | 3.00 2.99", "Si3 | 2.09 0.96 -0.48 | -0.10 -0.04 0.03 | 0.14 0.00 | 2.93 2.99", "N2 | 2.62 0.35 1.01 | 0.07 0.05 0.02 | 0.09 0.00 | -2.35 -2.39", "N3 | -2.91 0.09 -0.48 | -0.07 0.01 -0.01 | 0.07 0.00 | -2.36 -2.40", "N4 | 1.54 2.55 -0.48 | 0.06 0.03 0.00 | 0.09 0.00 | -2.35 -2.40", "N5 | 2.57 0.31 -1.95 | 0.02 0.03 0.01 | 0.04 0.00 | -2.37 -2.39", "Si4 | 4.15 -0.51 1.00 | 0.01 0.02 0.01 | 0.01 0.00 | 3.19 3.20"]}, "curves_in_HSE06": {"columns": "x | Q in u½Å | the cell's energy in eV above its own minimum, of Ge_N(+2) | of Ge_N(+1). Brackets mark a point that the curve leaves out, as one charge's electrons are changing their state there or before it, and a dash one that wasn't obtained.", "points": ["-2.32 | -2.96 | 2.589 | 6.207", "-1.69 | -2.14 | 1.392 | 4.302", "-1.09 | -1.39 | 0.593 | 2.734", "-0.52 | -0.66 | 0.137 | 1.509", "0.00 | 0.00 | 0.000 | 0.679", "0.25 | 0.32 | 0.032 | 0.389", "0.50 | 0.64 | 0.130 | 0.176", "0.75 | 0.95 | 0.294 | 0.045", "1.00 | 1.27 | 0.523 | 0.000", "1.44 | 1.84 | (0.900) | 0.148", "1.89 | 2.41 | – | 0.611", "2.34 | 2.97 | – | 1.410", "2.79 | 3.55 | – | 2.611"]}, "host_crystal": {"primitive_cell_Å": ["0.0000 0.0000 -2.9061", "3.8027 -6.5865 0.0000", "-7.6055 0.0000 0.0000"], "supercell_matrix": [[0, 2, 1], [0, 1, -1], [-4, -1, 0]], "nearest_image_Å": 13.2, "means_over_directions_in_r²SCAN": {"optical_permittivity": 4.02, "static_permittivity": 7.75, "mean_longitudinal_optical_phonon_meV": 130}, "masses_of_one_band_and_valley_in_HSE06": {"electron": {"density_of_states": 0.71, "harmonic_mean": 0.47}, "hole": {"density_of_states": 1.0, "harmonic_mean": 0.96}}}, "notes_on_the_results": {"notes_with_values_in_HSE06_unless_they_name_another_method": ["Ge_N(+2) is never the lowest charge (a negative U), by at least 0.26 eV: +3 and +1 are equal at 0.54 eV from the valence band's edge, though their lowest states and its own aren't all on one kind of site.", "In r²SCAN the level lies outside the gap, so one of the two charges would give up its carrier to a band."]}, "run_times": ["HSE06 relaxation and search for lower electronic states in our DFT code, 3 runs (168 atoms): 15 to 22 s each on one H200.", "HSE06 in our DFT code: both charges' relaxations, the points of both curves, and the searches for lower electronic states (168 atoms): 122 s on one H200.", "HSE06 relaxation of the perfect supercell, and band edges in the primitive cell, in our DFT code (168 atoms): 27 s on one H200.", "HSE06 electron–phonon couplings with the band edges in our DFT code (168 atoms): 98 s on one H100.", "DD-r²SCAN in our DFT code: both charges' relaxations, the points of both curves, and the searches for lower electronic states (168 atoms): 199 s on one H200.", "DD-r²SCAN relaxation of the perfect supercell, and band edges in the primitive cell, in our DFT code (168 atoms): 17 s on one H200.", "HISS in our DFT code: both charges' relaxations, the points of both curves, and the searches for lower electronic states (168 atoms): 169 s on one H200.", "HISS relaxation of the perfect supercell, and band edges in the primitive cell, in our DFT code (168 atoms): 37 s on one H200.", "r²SCAN in our DFT code: both charges' relaxations, the points of both curves, and the searches for lower electronic states (168 atoms): 346 s on 32 vCPUs (AMD EPYC).", "r²SCAN relaxation of the perfect supercell, and band edges in the primitive cell, in our DFT code (168 atoms): 12 s on 32 vCPUs (AMD EPYC)."]}